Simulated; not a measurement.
{"formula": "CdZn3Se4", "space_group": "P-4m2", "property": "Seebeck coefficient against doping and temperature", "of": {"carriers": "electrons"}, "method": {"name": "Boltzmann equation at a constant relaxation time, on r²SCAN's bands with spin–orbit coupling and without rVV10", "program": "The DFT code and BoltzTraP2 26.3.1", "known_error": "In our only tests with gaps over 1 eV in r²SCAN, on three oxides and TiCoSb, whose gaps reach 2.2 eV, it fell short of all 14 measured coefficients, typically by a third. Our checks add no k-points between the lines that a note describes, so a value can occasionally be off by several times what they show, above all where many bands cross near an edge, as in a supercell."}, "notes": ["Each mass is that of one parabolic band with as many electrons and the same conductivity or Seebeck coefficient.", "The values without an axis are for grains of all orientations side by side.", "While one sign of carrier conducts, the coefficient depends on how the relaxation time changes with energy, and not on its length. The second set of values has scattering in proportion to the density of states, which in doped crystals missed measurements by more, nearly always falling short, and sometimes had the wrong sign.", "The highest power factor is sought among the dopings of 10¹⁷ to 10²¹ per cm³ that give the coefficient the carriers' own sign, and leave the Fermi level within 0.5 eV of the gap.", "Doping only moves the Fermi level in the static crystal's bands, which is crude at 10²¹ per cm³. Phonon drag and polarons are left out, and whether the crystal can be so doped or so heated isn't calculated.", "The remaining notes are on the crystal's structure and ground state.", "The gap in r²SCAN+rVV10 is typically 20 to 30% too narrow, by our tests."], "caution": "Some of these results are doubtful; see the notes after them.", "structure": {"cell": {"a": 4.051, "c": 11.604}, "sites": [["Cd", "1a", 0, 0, 0], ["Zn", "1d", 0, 0, 0.5], ["Zn", "2f", 0.5, 0.5, 0.2616], ["Se", "2g", 0, 0.5, 0.1432], ["Se", "2g", 0, 0.5, 0.6192]], "relaxed_in": "r²SCAN+rVV10", "starting_structure": "a calculated one from the Alexandria database"}, "values": {"net_doping_per_cm3": [1e+18, 1e+19, 1e+20, 1e+21], "seebeck_coefficient_microvolt_per_K": {"300 K": [-227, -78, -22, null], "600 K": [-317, -141, -43, null], "900 K": [-373, -188, -64, null]}, "seebeck_coefficient_with_scattering_by_density_of_states_microvolt_per_K": {"300 K": [-181, -45, -4, null], "600 K": [-262, -92, -10, null], "900 K": [-313, -131, -18, null]}, "seebeck_coefficient_by_axis_microvolt_per_K": {"a": {"300 K": [-227, -78, -21, null], "600 K": [-317, -141, -43, null], "900 K": [-373, -188, -64, null]}, "c": {"300 K": [-227, -79, -22, null], "600 K": [-317, -142, -44, null], "900 K": [-374, -189, -65, null]}}, "conductivity_over_relaxation_time_1e18_per_ohm_m_s": {"300 K": [0.22, 2.0, 14, null], "600 K": [0.2, 1.9, 13, null], "900 K": [0.19, 1.8, 13, null]}, "conductivity_over_relaxation_time_by_axis_1e18_per_ohm_m_s": {"a": {"300 K": [0.22, 2.0, 14, null], "600 K": [0.2, 1.9, 13, null], "900 K": [0.19, 1.8, 13, null]}, "c": {"300 K": [0.21, 2.0, 13, null], "600 K": [0.2, 1.9, 13, null], "900 K": [0.18, 1.8, 13, null]}}, "undoped_seebeck_coefficient_microvolt_per_K": {"900 K": -617}, "undoped_seebeck_coefficient_with_scattering_by_density_of_states_microvolt_per_K": {"900 K": -822}, "undoped_seebeck_coefficient_by_axis_microvolt_per_K": {"a": {"900 K": -596}, "c": {"900 K": -661}}, "undoped_conductivity_over_relaxation_time_1e18_per_ohm_m_s": {"900 K": 0.00051}, "undoped_conductivity_over_relaxation_time_by_axis_1e18_per_ohm_m_s": {"a": {"900 K": 0.00051}, "c": {"900 K": 0.00049}}, "undoped_carriers_of_each_sign_per_cm3": {"900 K": 2300000000000000.0}, "fermi_level_above_the_conduction_band_bottom_eV": {"300 K": [0.01, 0.13, 0.49, null], "600 K": [-0.05, 0.11, 0.48, null], "900 K": [-0.14, 0.07, 0.47, null]}, "conductivity_mass_in_electron_masses": {"300 K": [0.13, 0.14, 0.21, null], "600 K": [0.14, 0.15, 0.21, null], "900 K": [0.15, 0.16, 0.22, null]}, "seebeck_mass_in_electron_masses": {"300 K": [0.12, 0.13, 0.15, null], "600 K": [0.13, 0.13, 0.16, null], "900 K": [0.13, 0.13, 0.16, null]}, "highest_power_factor_over_relaxation_time_1e10_W_per_m_K2_s": {"300 K": 1.4, "600 K": 3.8, "900 K": 6.7}, "doping_at_that_power_factor_per_cm3": {"300 K": 4e+18, "600 K": 1e+19, "900 K": 2e+19}, "seebeck_coefficient_at_that_power_factor_microvolt_per_K": {"300 K": -130, "600 K": -136, "900 K": -137}, "gap_of_these_bands_eV": 1.47}, "ground_state": {"method": "r²SCAN+rVV10", "program": "dft", "energy_above_hull_meV_per_atom": 10, "magnetic_order": "none"}, "notes_on_the_results": {"notes": ["The bands have a gap of 1.47 eV, against a gap of 1.59 eV without spin–orbit coupling.", "Within 0.3 eV of their bottom, the conduction bands have minima at Γ (one valley).", "The sums count the calculated bands' states within 1.2 eV of the band edges, with BoltzTraP2's limit on the Fermi function's argument (fd._FD_XMAX) set to 60. For the second set, our script finds the mean squared velocity at each energy in bins of 0.005 meV, on up to eight randomly shifted k-meshes.", "BoltzTraP2 interpolated the bands from 459 k-points that symmetry leaves distinct, and misses further points near the edges by about 1 meV. The crystal's lattice planes lie up to 11.6 Å apart, so each k-point near a band edge was put on a line of 16 across the zone, at right angles to those planes. As a check, the sums were repeated with lines of half as many, and with a Fourier series that is smoother from one line to the next, each time with other random shifts. That changes the given tables of Seebeck coefficients and conductivities by 3% or less, with a coefficient's size taken as at least 86 μV/K and at most 500.", "The undoped values hang on the gap, and the coefficient above all on the assumption that electrons and holes have the same relaxation time. At 900 K they hold only for a perfect crystal, since a real one's defects can outnumber so few carriers. At 300 and 600 K so few carriers cross the gap that they aren't given.", "A null Seebeck coefficient at one doping is where the Fermi level would lie over 0.5 eV beyond the gap, which wasn't calculated."]}, "run_times": {"this_property": ["r²SCAN single point, 2 runs (8 atoms): 9 s (50 k-points) and 14 s (196 k-points) on 4 vCPUs (AMD EPYC).", "r²SCAN single point with band energies, 2 runs (8 atoms, 50 k-points): 7 s (bands at 3 k-points) and 16 s (bands at 58 k-points) on 4 vCPUs (AMD EPYC).", "r²SCAN+SOC single point with band energies, 3 runs (8 atoms, 50 k-points): from 17 s (bands at 30 k-points) to 27 s (bands at 62 k-points) on 16 vCPUs (AMD EPYC), summing to 61 s.", "r²SCAN+SOC single point with band energies, 3 runs (8 atoms, 50 k-points): from 39 s (bands at 16 k-points) to 17 min (bands at 175 k-points) on 4 vCPUs, summing to 25 min.", "BoltzTraP2, band interpolation and Boltzmann transport, 3 runs (8 atoms, 12 bands): from 17 s (459 irreducible k-points) to 31 s (288 irreducible k-points) on 4 vCPUs (AMD EPYC), summing to 73 s.", "BoltzTraP2, band interpolation and search for valleys (8 atoms, 12 bands, 114 irreducible k-points): 9 s on 4 vCPUs (AMD EPYC).", "Together these used 2.1 vCPU-hours."]}}